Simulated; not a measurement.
{"formula": "Cd2SnO4", "space_group": "Pbam", "property": "the gap in a hybrid made for molecules, with unscreened exchange at long range", "method": {"name": "a long-range corrected hybrid, starting from the crystal as relaxed in r²SCAN", "program": "dft", "settings": {"hybrid": "LC-wPBE"}, "run_in": "LC-ωPBE", "as_run": ["The DFT code calculated the crystal as relaxed in r²SCAN, with no atom moved, in LC-ωPBE, which has no exact exchange at short range and 100% at long range, on PBE."], "in_general": "CAM-B3LYP (Yanai et al., 2004) and LC-ωPBE (Vydrov and Scuseria, 2006) lack a crystal's screening. Spin–orbit coupling and zero-point motion are left out. Allowing for those, in our tests CAM-B3LYP's gaps were 1 to 3 eV too wide in semiconductors and main-group oxides, and LC-ωPBE's 4 to 5, reaching 5 and 7 with partly filled d shells. CAM-B3LYP was within about 1 eV in alkali halides and alkaline-earth fluorides. The DFT code gives the levels and the moments. Our own scripts find the band edges, taking levels between the k-mesh's points from a like hybrid of shorter range."}, "notes": ["The DFT code calculated the crystal as relaxed in r²SCAN, with no atom moved, in LC-ωPBE, which has no exact exchange at short range and 100% at long range, on PBE."], "structure": {"cell": {"a": 5.586, "b": 9.935, "c": 3.2}, "sites": [["Cd", "4g", 0.06, 0.3233, 0], ["Sn", "2b", 0, 0, 0.5], ["O", "4g", 0.2343, 0.0408, 0], ["O", "4h", 0.1361, 0.8082, 0.5]], "relaxed_in": "r²SCAN", "starting_structure": "a measured one from the Crystallography Open Database"}, "values": {"band_gap_by_LC-ωPBE_in_eV": 7.32}, "notes_on_the_results": {"notes": ["Band gap (LC-ωPBE): 7.32 eV, indirect, from the zone-boundary point k = (0, 0, 0.5) to Γ. The least direct gap is 7.36 eV, at Γ. r²SCAN's own gap is 1.13 eV, and its least direct gap is 1.15 eV. Here k is in the reciprocal axes of the conventional cell."]}, "run_times": {"this_calculation": ["LC-ωPBE single point (14 atoms, 135 k-points): 72 s on 16 vCPUs (AMD EPYC).", "The DFT code, double-range-separated hybrid single point with band energies (14 atoms, 135 k-points, bands at 7 k-points): 2.5 min on 16 vCPUs (AMD EPYC).", "Together these used 59 vCPU-minutes."]}}